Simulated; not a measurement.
{"formula": "C12H8MnN2O4", "space_group": "C2/c", "property": "Bader charges", "method": {"name": "r²SCAN+rVV10, with Bader's analysis of the density", "program": "our DFT code", "known_error": "In our tests on over 100 crystals, our DFT code's and VASP's mean charges of an element differed by 0.01 e in the median, and by about 0.3 e at most, in perchlorates, where our DFT code's match a calculation with all the electrons."}, "notes": ["Sites are numbered by element in the order of the structure's list, and are given only where an element's atoms differ by 0.05 e or more.", "A Bader charge is not an oxidation state: in a salt it's usually smaller, and in an alloy it also counts how the atoms share the space.", "Our own script averages the atoms' charges, and gives any maximum of the density on a bond between two like atoms of a non-metal or metalloid to those atoms.", "The remaining notes are on the crystal's structure and ground state.", "Without a U, the gap in r²SCAN+rVV10 of a compound with moments on an open d shell can be several times too narrow.", "r²SCAN+rVV10 can choose the wrong magnetic order, or give one to a crystal that really has none."], "caution": "The crystal's structure or ground state is in some doubt; see the notes after the results.", "structure": {"cell": {"a": 15.105, "b": 8.691, "c": 8.784, "beta": 115.67}, "sites": [["N", "8f", 0.0934, 0.2261, 0.1619], ["H", "8f", 0.0167, 0.1784, 0.5729], ["H", "8f", 0.0914, 0.0392, 0.8253], ["H", "8f", 0.2123, 0.2617, 0.3883], ["H", "8f", 0.2286, 0.4857, 0.9783], ["Mn", "4e", 0, 0.3836, 0.25], ["C", "8f", 0.0607, 0.1643, 0.0073], ["C", "8f", 0.1217, 0.0875, 0.9514], ["C", "8f", 0.1391, 0.3864, 0.6531], ["C", "8f", 0.1891, 0.2103, 0.2653], ["C", "8f", 0.2205, 0.0725, 0.0592], ["C", "8f", 0.2447, 0.3669, 0.7784], ["O", "8f", 0.0803, 0.4358, 0.7074], ["O", "8f", 0.1173, 0.3488, 0.5019]], "relaxed_in": "r²SCAN+rVV10", "starting_structure": "a measured one from the Crystallography Open Database"}, "values": {"mean_charges_e": {"N": -1.35, "H": 0.1, "Mn": 1.61, "C": 0.46, "O": -1.29}, "charges_of_unlike_sites_e": {"H1": 0.09, "H2": 0.06, "H3": 0.11, "H4": 0.12, "C1": 0.54, "C2": -0.02, "C3": 1.75, "C4": 0.52, "C5": -0.04, "C6": -0.03}, "mean_basin_volumes_Å3": {"N": 14.4, "H": 5.3, "Mn": 10.5, "C": 9.6, "O": 15.5}}, "ground_state": {"method": "r²SCAN+rVV10", "program": "our DFT code", "energy_above_hull_meV_per_atom": 212, "magnetic_order": "antiferromagnetic"}, "notes_on_the_results": {"notes": ["The remaining notes are on the crystal's structure and ground state.", "Its volume ends 7% smaller and its cell's b ends 7% shorter than in the measured structure from which it began."]}, "run_times": {"this_property": ["Our DFT code, r²SCAN+rVV10 single point with Bader charges (54 atoms, 96 k-points, spin-polarised): 1.9 min on 16 vCPUs (AMD EPYC)."]}}